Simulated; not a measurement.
{"material": "amorphous W₅₀N₃₀Si₂₀", "nominal_atomic_percent": {"N": 30, "Si": 20, "W": 50}, "how_its_cells_were_made": "The learned potential PET-MAD-S 1.6 cooled 6 melts of about 100 atoms (starting temperature 3500 to 3900 K) at 76 to 87 K/ps, with its pressure corrected to DFT's, to 45% of their starting temperature, and then to 300 K in a few ps. VASP, in r²SCAN at one k-point, without spin, then relaxed each glass's atoms and volume at 0 K. Springs keep nitrogen atoms from pairing while a cell is hot, so a real melt might lose that nitrogen as gas. So fast a quench leaves more disorder than a real glass has, and the composition may really crystallise or unmix. A quench can leave far fewer Si–N bonds than a sputtered film has.", "cell": "Number 6 of 6. One cell's values scatter about the glass's.", "atoms_in_the_cell": {"N": 30, "Si": 20, "W": 50}, "structure": {"method": "A learned potential's quench, relaxed in r²SCAN by VASP.", "cubic_cell_side_angstrom": 10.971, "positions_angstrom": {"N": [[4.77, 7.78, 8.63], [3.25, 9.58, 9.94], [1.04, 10.61, 0.07], [10.91, 10.29, 3.41], [2.68, 5.21, 4.33], [4.36, 9.7, 6.84], [3.34, 3.22, 6.24], [7.03, 8.55, 6.7], [1.77, 7.49, 4.95], [3.58, 9.0, 2.99], [2.13, 4.47, 1.63], [1.79, 6.9, 9.91], [8.15, 6.06, 3.18], [7.82, 0.5, 3.79], [5.46, 3.0, 8.42], [6.52, 6.37, 9.41], [4.92, 7.2, 5.19], [1.34, 9.95, 5.56], [10.66, 6.78, 3.17], [2.59, 0.63, 7.42], [8.29, 3.17, 0.18], [9.95, 5.96, 5.63], [9.45, 8.74, 5.61], [5.73, 9.86, 4.59], [9.86, 7.94, 1.17], [0.52, 3.86, 5.61], [9.67, 5.32, 0.87], [8.15, 8.87, 3.14], [3.06, 5.74, 7.09], [1.97, 8.65, 7.88]], "Si": [[6.73, 4.57, 5.77], [1.2, 3.78, 9.08], [10.65, 2.6, 1.28], [2.78, 1.59, 8.88], [3.94, 0.35, 6.33], [8.42, 3.87, 7.24], [0.57, 7.73, 1.93], [5.36, 4.3, 0.41], [10.09, 7.99, 8.46], [6.34, 8.81, 0.41], [9.97, 10.53, 9.33], [3.65, 9.02, 8.29], [10.22, 0.98, 6.04], [9.08, 7.45, 2.69], [5.41, 10.96, 1.02], [4.42, 2.22, 1.9], [7.34, 6.66, 0.04], [0.12, 3.07, 4.02], [6.91, 0.8, 7.63], [5.5, 8.77, 5.87]], "W": [[8.81, 8.75, 10.5], [9.95, 4.05, 10.21], [1.34, 2.37, 6.87], [8.68, 7.14, 6.59], [3.77, 8.66, 0.84], [2.41, 6.4, 0.81], [3.31, 10.95, 2.66], [4.25, 5.06, 5.6], [6.24, 6.1, 3.85], [0.19, 4.87, 2.12], [0.4, 0.29, 1.77], [3.52, 2.18, 4.48], [5.43, 2.4, 6.37], [8.71, 9.97, 7.22], [8.55, 6.01, 8.94], [1.15, 8.98, 9.86], [7.86, 1.71, 5.45], [0.41, 8.24, 6.24], [1.65, 6.52, 7.97], [6.76, 8.24, 8.64], [10.7, 4.72, 7.24], [7.81, 10.53, 1.84], [0.73, 5.74, 4.61], [4.34, 6.16, 9.79], [3.83, 4.59, 2.78], [3.63, 3.92, 8.18], [8.85, 2.22, 3.09], [0.8, 10.56, 7.58], [10.74, 6.65, 10.63], [9.03, 1.18, 0.14], [4.98, 1.95, 10.16], [3.42, 7.04, 3.77], [8.78, 4.58, 4.51], [7.42, 2.97, 9.39], [7.14, 10.86, 9.91], [5.75, 0.67, 3.68], [1.93, 2.45, 2.2], [9.24, 10.2, 4.32], [2.97, 3.53, 10.94], [9.39, 1.76, 8.17], [1.22, 0.73, 4.49], [5.68, 8.89, 2.84], [6.81, 2.18, 1.15], [1.62, 9.2, 3.73], [0.6, 1.46, 10.0], [7.72, 4.74, 1.59], [5.31, 6.55, 1.47], [3.0, 0.35, 0.09], [6.19, 4.89, 8.09], [6.11, 3.4, 3.6]]}}, "density": {"method": "The volume that VASP's r²SCAN gave after the learned potential's quench.", "known_error": "Against 31 measured amorphous metals it was 3% high on average, and its root-mean-square error in a change was 9%.", "g_per_cm3": 12.8}, "resistivity": {"method": "Calculated by the Kubo–Greenwood formula, in r²SCAN without spin, by our plane-wave PAW DFT code, at 500 eV on a shifted 3×3×3 mesh. The formula's delta function is broadened to a half-width of 0.1 eV at 1/e of its height. The conductivity is averaged over the axes. The structure is VASP's relaxed one, with no thermal motion, so the temperature enters only by the Fermi function. Spin–orbit coupling, localisation beyond the cell, and a real sample's impurities, voids and surfaces are left out.", "known_error": "It narrowly missed our bar on 93 measured amorphous metals with under 40% of Mn, Fe and Co. It was about 10% low on average, and the root-mean-square error of the logarithm was 26% (32% among films), against 53% for one constant. By a split made afterwards, the 71 that are based on transition metals give 21% against 28%, with 83% of clearly different pairs in the right order, where our bar is 85%. All ten that measure over 300 µΩ cm came out at 0.4 to 0.7 of that. Only one of the 93 held nitrogen, and none was a boride or phosphide of an early transition metal.", "cautions": ["Some of these results are doubtful; see the notes after them."], "at_300_k_microohm_cm": 330.0, "at_other_broadenings_microohm_cm": {"0.05 eV": 355.0, "0.2 eV": 290.0, "0.4 eV": 243.0}, "notes_on_the_results": {"cautions": ["In this cell, the program found no broadening at which the conductivity is level at 300 K.", "The ten checked alloys that were calculated at over 200 µΩ cm came out at 0.5 to 1.4 of their measured values, and mostly too low."]}}, "density_of_states": {"method": "Our sums over the same levels, in r²SCAN without spin, by our plane-wave PAW DFT code, each broadened by exp(−x²/s²) with s = 0.15 eV, and counting both spins.", "known_error": "It wasn't checked against measurements. A measured Sommerfeld coefficient is larger than the bare one, by the electrons' coupling to vibrations and spins.", "at_the_fermi_level_per_ev_and_atom": 0.33}, "run_times": ["r²SCAN ground state and Kubo–Greenwood sums in our DFT code (100 atoms): 152 s on 16 vCPUs (AMD EPYC)."]}